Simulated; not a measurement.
{"formula": "BaAg2SiSeS3", "space_group": "P1", "property": "refractive index and optical absorption", "method": {"name": "r²SCAN by independent particles, moved to HSE06's gap, without excitons, local fields, phonons or spin–orbit coupling", "program": "dft", "known_error": "In our tests on 54 crystals with direct gaps over 1.2 eV, it missed the refractive index measured below the gap by 3% on average, while Abbe numbers were about a quarter too high, and absorption near the edge was often only half the measured."}, "notes": ["The onsets share the error of HSE06's gap. In our tests on 80 compounds of Cu or Ag, HSE06 missed the measured gap by 0.35 eV on average, and was usually too narrow.", "Coordinates of k are in the reciprocal axes of the conventional cell.", "The remaining notes are on the crystal's structure and ground state.", "r²SCAN puts Cu's and Ag's filled d levels too high, so such a compound's gap is typically 0.6 to 1.1 eV too narrow, and can close."], "caution": "Some of these results are doubtful; see the notes after them.", "values": {"refractive_index_at_long_wavelengths": 2.39, "electronic_permittivity": 5.73, "refractive_index_at_589_nm": 2.54, "refractive_index_at_589_nm_by_polarisation": {"at 42° from a": 2.45, "at 49° from b": 2.57, "at 56° from c": 2.59}, "birefringence_at_long_wavelengths": 0.126, "birefringence_at_589_nm": 0.14, "abbe_number": null, "onset_of_direct_absorption_at_1_per_μm_eV": 3.1, "onset_above_band_gap_eV": 1.31, "onset_of_direct_absorption_at_10_per_μm_eV": 3.59, "direct_absorption_at_589_nm_per_μm": 0.045, "efficiency_of_an_ideal_solar_cell_0.5_μm_thick_by_direct_absorption_percent": 4.6}, "structure": {"cell": {"a": 6.281, "b": 6.321, "c": 6.324, "alpha": 112.42, "beta": 115.09, "gamma": 100.22}, "sites": [["Ag", "1a", 0, 0, 0], ["Ag", "1a", 0.4065, 0.3794, 0.0031], ["Ba", "1a", 0.1975, 0.6912, 0.4895], ["Si", "1a", 0.7175, 0.2086, 0.5144], ["Se", "1a", 0.3735, 0.8588, 0.1276], ["S", "1a", 0.0491, 0.1761, 0.514], ["S", "1a", 0.6756, 0.5319, 0.5027], ["S", "1a", 0.7337, 0.2253, 0.8648]], "relaxed_in": "r²SCAN", "starting_structure": "a calculated one from the Open Quantum Materials Database"}, "ground_state": {"method": "r²SCAN", "program": "dft", "energy_above_hull_meV_per_atom": 6, "magnetic_order": "none"}, "notes_on_the_results": {"notes": ["Every transition is moved up by 0.55 eV, which makes the least direct gap 2.07 eV, as in HSE06. The band gap in HSE06 is 1.79 eV, and without phonons nothing is absorbed between the two.", "The transition across r²SCAN's least direct gap, at the zone-boundary point k = (0.5, 0.5, −0.5), is weak: its Kane energy 2|p|²/m is 0.09 eV, as a mean over polarisations. The first transition at that point whose mean Kane energy is 1 eV or more lies 1.38 eV higher.", "Direct absorption that is under 1 per μm, but can still matter in a thick piece, begins at the least direct gap of 2.07 eV.", "Some polarisation reaches 1 per μm at 2.98 eV, and at 3.31 eV all of them do, a spread of 0.34 eV. The first polarisation lies at 48° from c and the last at 48° from a, 90° apart.", "Up to 9 eV, the mean ε₂, smoothed, has peaks of 7.9 at 5.2 eV and 8.0 at 6.3 eV.", "Light of 589 nm lies above the direct gap, so the index there is the real part of a complex one, which we haven't tested and which can change fast with the wavelength. The mean index rises by 0.1207 from 656 to 486 nm, for an Abbe number of 12.7, which doesn't count, since the crystal absorbs at or near those wavelengths.", "Sunlight (AM1.5G) offers 20.0 mA/cm² above the band gap of 1.79 eV, of which a film 500 nm thick on a mirror, with no reflection at its front, absorbs 3.5 by direct transitions. With only the radiative loss of a perfect absorber with that gap, a film's efficiency would be 4.6%."]}, "run_times": {"this_property": ["HSE06 single point with band energies (8 atoms, 100 k-points, bands at 1 k-point): 66 s on 16 vCPUs (AMD EPYC).", "r²SCAN single point with independent-particle optics, 2 runs (8 atoms, 100 k-points): 89 s (1 k-point for the optics, 20 empty bands) and 4.3 min (41 empty bands) on 4 vCPUs.", "Together these used 41 vCPU-minutes."]}}